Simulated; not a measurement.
{"formula": "Dy2O3", "space_group": "Ia-3", "property": "point defect", "of": {"defect": "interstitial O"}, "method": {"name": "HSE06 supercell at one k-point, with the atoms relaxed from where r²SCAN left them after a search in PBEsol, and corrected for its size, with r²SCAN's changes of energy in a larger supercell of 160 atoms", "program": "VASP 6.6.1, with our DFT code for the band gap and the permittivities, and pydefect 0.10.1 for the correction", "known_error": "This sort of defect wasn't checked systematically, but donors' levels deeper than 0.1 eV were 0.3 eV from measured ones on average, and anion vacancies' 0.5 eV; those tests had no larger supercell and no relaxation in the hybrid."}, "notes": ["Each charge's spin was chosen in PBEsol, at a k-point that splits degenerate levels, so a higher one may be the true one. Only its likeliest places were calculated, so a lower one may have been missed. Only the nearest neighbours are listed, so longer bonds may be left out.", "The remaining notes are on the crystal's structure and ground state.", "Dy is calculated as trivalent, with its 4f electrons held in the core, so their moment and levels are left out. Its PAW file is pslibrary's, regenerated with an added f projector that was set by agreement with VASP.", "The gap in r²SCAN is usually too narrow, but the 4f levels that are left out, above all Pr's and Tb's, can really lie inside a wide gap, and make the real one narrower still."], "caution": "Some of these results are doubtful; see the notes after them.", "values": {"host_band_gap_eV": 5.48, "stable_charges": [1, 0, -2], "further_charges_may_be_stable": true, "transition_levels": [{"charges": "+1/0", "above_valence_band_eV": 0.62, "below_conduction_band_eV": 4.87}, {"charges": "0/-2", "above_valence_band_eV": 1.94, "below_conduction_band_eV": 3.55}]}, "structure": {"cell": {"a": 10.598}, "sites": [["Dy", "8a", 0, 0, 0], ["Dy", "24d", 0.2825, 0, 0.25], ["O", "48e", 0.0986, 0.141, 0.6295]], "relaxed_in": "r²SCAN", "starting_structure": "a calculated one from the Materials Project"}, "ground_state": {"method": "r²SCAN", "program": "our DFT code", "energy_above_hull_meV_per_atom": 0, "magnetic_order_without_4f_moments": "none"}, "notes_on_the_results": {"notes": ["Charges from +2 to −2 were calculated, in a supercell of 80 atoms whose images lie 10.6 Å apart. There, at one mean-value k-point, away from Γ, VASP relaxed 22 defect structures with PBEsol, and then, with r²SCAN, the best at each charge that the defect held. A relaxation stops, often at its first step in the second functional, once it is predicted to gain under 4 meV more in the first or 8 meV in the second, and that gain is counted. One that runs out of steps may have up to 50 meV left. The size correction (after Kumagai and Oba) uses a static permittivity of 12.8.", "VASP then relaxed the perfect cell and five of the defect's structures in HSE06, on the same lattice. The perfect cell's atoms moved by up to 0.01 Å, which gained 0.01 eV, and the defect's structures were given the same moves beforehand. The valence-band top is the perfect cell's highest level, moved by r²SCAN's step from its k-point to the true top, and the gap of 5.5 eV is HSE06's by our DFT code. The 4f electrons of Dy are held in the core, so any band edge, level or trapping that they would bring is left out.", "With r²SCAN, VASP also relaxed the states that are stable or nearly so in a larger supercell, of 160 atoms whose images lie 15.0 Å apart, and corrected them likewise. That changed their energies by +0.01 eV at +1, −0.01 eV at 0, −0.09 eV at −1 and −0.13 eV at −2. HSE06 wasn't run in that cell, and its energies at those charges are given the same changes.", "As the Fermi level rises through the gap, the defect's charge goes from +1 to 0, then −2. (+1/0) lies 0.62 eV above the valence-band top and 4.87 eV below the conduction-band bottom. (0/−2) lies 1.94 eV above the valence-band top and 3.55 eV below the conduction-band bottom. It takes more than one electron at once (negative U), and there the charge −1 lies 0.38 eV higher.", "Counting from the valence-band top, the study from r²SCAN's energies, in the same gap, has (+1/0) at 0.73 eV; (0/−2) at 1.85 eV.", "At a charge of −2, it has 4 Dy at 2.21 Å and 6 O at 2.61 to 2.66 Å. At a charge of 0, it has 1 O at 1.46 Å. At a charge of +1, with one unpaired electron and 81% of the atoms' spin on two O, it has 1 O at 1.33 Å.", "At a charge of +2 the run of a structure that isn't among the stable ones in r²SCAN didn't finish soundly, and is left out.", "The defect's own relaxation in HSE06 gained 0.19 eV at +1, 0.05 eV at 0, 0.05 eV at −1 and 0.01 eV at −2.", "The following capture's numbers are only for information, and aren't settled, since one of its two states isn't counted as stable. At a charge of 0 the defect can capture an electron from the conduction-band bottom, which frees 3.17 eV. Its luminescence isn't settled, since with the atoms held the charge of −1 didn't stay on the defect, so these numbers are only for information. The atoms then rearrange, by 14.9 amu^½ Å in mass-weighted distance, and give 3.69 eV to phonons, which is more than that, so it gives off no light. Of that relaxation, 0.17 eV is the correction for the cell's size, mostly for the ions' polarisation beyond it. The motion and its forces are only those within the cell. An atom moves by 1.5 Å or more, so that distance is too long if a like site lies nearer. By the forces that set off that motion, the phonons' mean energy is 7 meV, and so the Huang–Rhys factor is 545. The two states' parabolas cross 0.02 eV up, which is the classical barrier to capture without light. Any error in HSE06's gap passes into these energies. This capture is at the level (0/−1), 2.32 eV above the valence-band top and 3.17 eV below the conduction-band bottom. That isn't among the levels above, since the state at a charge of −1 misses being stable by 0.38 eV where it comes nearest. In that state, with one unpaired electron and 62% of the atoms' spin on one O, it has 4 Dy at 2.27 to 2.46 Å and 6 O at 2.34 to 2.66 Å.", "HSE06 often makes so wide a gap too narrow, by a few tenths of an eV or, in the widest, by over 2 eV, so levels may lie further from one edge or both than is given, and one just inside the true gap may be missed.", "The remaining notes are on the crystal's structure and ground state.", "Only estimates put some other structures of this formula higher, so one may still be lower. They rest partly on a stored DFT result in VASP's r²SCAN+rVV10, shifted by a fit to the scale of our DFT code's r²SCAN, and partly on a structure that a learned potential relaxed, and DFT didn't."]}, "run_times": {"this_property": ["Our DFT code, r²SCAN single point (40 atoms, 3×3×3 k-mesh): 10 s on 4 vCPUs (AMD EPYC).", "Our DFT code, HSE06 single point with band energies (40 atoms, 2×2×2 k-mesh, bands at 2 k-points): 2.6 min on 16 vCPUs (AMD EPYC).", "Our DFT code, r²SCAN single point with band energies (40 atoms, 32 k-points, bands at 4 k-points): 18 s on 4 vCPUs (AMD EPYC).", "Our DFT code, r²SCAN DFPT Γ-point phonons, permittivity and Born charges with their ground state (40 atoms, 3×3×3 k-mesh): 9.3 min on 16 vCPUs (AMD EPYC).", "pydefect, finite-size charge corrections, 27 runs: 2 to 3 s each on 4 vCPUs, summing to 66 s.", "Its runs, timed or not, include those on the perfect crystal, and the semilocal search for the defect's structures."]}}